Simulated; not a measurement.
{"formula": "LaY2", "space_group": "C2/m", "property": "plasma frequency and Fermi velocity", "method": {"name": "r²SCAN", "program": "The DFT code and BoltzTraP2 26.3.1", "known_error": "In our tests on 28 metals, its plasma frequencies missed the measured ones by 13% in the median and were mostly too high, most of all in the magnets Fe and FeSn, at 1.7 and 2.6 times the measured."}, "notes": ["BoltzTraP2 interpolated the bands from 1030 irreducible k-points. The sums over the Fermi surface are at 300 K, without spin–orbit coupling. The plasma frequency is Drude's, unscreened. All electrons are taken to have one mean free path λ, which isn't calculated. Correlations that make electrons heavier are left out.", "These are the figures of the magnetic order that is given, and can change much with that order.", "The remaining notes are on the crystal's structure and ground state.", "r²SCAN can give a metal moments that are too large, or that the real one lacks, and can choose the wrong order."], "values": {"plasma_frequency_eV": 1.9, "rms_fermi_velocity_1e5_m_per_s": 2.31, "resistivity_times_mean_free_path_1e-16_ohm_m2": 34.0, "lowest_plasma_frequency_eV": 1.54, "highest_plasma_frequency_eV": 2.31, "resistivity_times_mean_free_path_along_best_axis_1e-16_ohm_m2": 24.9, "resistivity_times_mean_free_path_along_worst_axis_1e-16_ohm_m2": 45.0}, "structure": {"cell": {"a": 13.443, "b": 3.709, "c": 8.767, "beta": 103.04}, "sites": [["La", "4i", 0.0197, 0, 0.3054], ["Y", "4i", 0.2953, 0, 0.3578], ["Y", "4i", 0.3604, 0, 0.9725]], "relaxed_in": "r²SCAN", "starting_structure": "a calculated one from the Alexandria database"}, "ground_state": {"method": "r²SCAN", "program": "dft", "energy_above_hull_meV_per_atom": 25, "magnetic_order": "antiferromagnetic"}, "notes_on_the_results": {"notes": ["The plasma frequency is 2.31 eV along b, 1.78 at 14° from the normal to the bc plane and 1.54 at 14° from c, with a root mean square of 1.90. On their own k-mesh, these sums have 0.92 states per eV and atom at the Fermi level.", "The resistivity times λ is 24.9 × 10⁻¹⁶ Ω m² along b, 38.7 along [101] and 45.0 at 24° from c, with a harmonic mean of 34.0."]}, "run_times": {"this_property": ["r²SCAN single point with band energies, 8 runs (12 atoms, 240 k-points, spin-polarised): from 44 s (bands at 59 k-points) to 1.9 min (bands at 515 k-points) on 16 vCPUs, summing to 8.6 min.", "BoltzTraP2, band interpolation and Boltzmann transport, 4 runs (12 atoms): from 3 s (26 bands, 59 irreducible k-points) to 14 s (26 bands, 1,030 irreducible k-points) on 4 vCPUs (AMD EPYC), summing to 25 s.", "Together these used 2.3 vCPU-hours."]}}